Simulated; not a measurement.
{"series": "A radical breaks one of a surface atom's bonds (the etchant: H; the surface: Ge(100)-(2×1), with one Cl on each dimer atom; the site: 1; the atom's end groups: Cl; the atom's bonds to the solid: 3; the atom that the radical attacks: the reacting one; the kind of bond: one to the solid)", "what_changes": "the bond", "about": "These values are gathered from the members' own records, and the series may have further members that aren't given here. A pair of members is compared in the methods that have both. The methods disagree on it if two put it in opposite orders, each by more than any stated margin, and it's otherwise too close to tell if one is within that margin. Signs are counted likewise. A percentage is null where the mean size is within the margin. Agreement between methods doesn't show that they're right.", "quantities": [{"quantity": "the reaction energy, in eV", "methods_and_checks": ["Plane-wave PAW DFT on slabs in the DFT code, with no zero-point terms. A learned potential proposed the structures, r²SCAN+rVV10 converged them, and any other method is a single point on those. For five abstractions of H from silanes and germane by H or Br atoms in the gas, whose measured activation energies are 0.03 to 0.22 eV, r²SCAN+rVV10 and HSE06-D3(BJ) gave no barrier, and CCSD(T) on r²SCAN+rVV10's paths was 67% too low, so all missed our mark. The highest step of one atom's removal didn't predict the measured activation energies of eight whole etches of Si and SiO₂, and missed our mark. Three of those, all by halogens or their atoms, had a stage for which no path to a stable product was found, and the other five were off by 0.8 eV on average (about 80%). RPBE has no dispersion term, so can put a state that dispersion binds, as it does a large adsorbed molecule, far too high. The methods' agreement is therefore also counted without it. A value “on a cluster” is a hybrid's on the slab, corrected to the named method on a cluster that is cut from it, and so isn't independent of that hybrid's."], "members": [{"member": "to *Ge (a back bond)", "note": "Its own record lists a doubt. A search for the etchant's first reaction there has a record of its own.", "r²SCAN+rVV10": -1.02, "HSE06-D3(BJ)": -0.9, "RPBE": -0.8, "ωB97M-V on a cluster": -1.01}, {"member": "to *GeCl (a dimer bond)", "note": "Its own record lists a doubt.", "r²SCAN+rVV10": -1.46, "HSE06-D3(BJ)": -1.36, "rev-vdW-DF2": -1.56, "RPBE": -1.15, "ωB97M-V on a cluster": -1.5}]}]}